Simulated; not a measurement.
{"formula": "VCrNi14", "space_group": "P4/mmm", "property": "magnetocrystalline anisotropy and orbital moments", "method": {"name": "r²SCAN with spin–orbit coupling, in the projected form, by second variation, summed by tetrahedra, without the spins' canting", "program": "dft", "known_error": "On 20 ferromagnetic metals in our tests, given their measured structures and orders, it had the measured easy direction for 16 and the anisotropy constant within a factor of two for 10, but another order can reverse its sign. r²SCAN has no unique form for spins that can tilt. On 60 random magnets with small cells, in the DFT code but with smearing, older PAW data and coarser k-meshes, the spin–orbit part in its multicollinear form, which we trust less, differed from the projected form's by a median of 21%, and had the other sign for 6."}, "notes": ["The anisotropy field is 2K/M, the magnetic hardness is √(K/μ₀M²), and the bound on the energy product is for a coercivity as large as that field.", "The anisotropy is for 0 K, and includes the dipolar energy. We haven't tested the orbital moments against measurements.", "The remaining notes are on the crystal's structure and ground state.", "r²SCAN puts the magnetic metals Cr, Fe and Co too low in energy beside many of their compounds, so one that has been made can seem unstable, most of all where that element is among its competing phases.", "r²SCAN can give a metal moments that are too large, or that the real one lacks, and can choose the wrong order."], "caution": "The crystal's structure or ground state is in some doubt; see the notes after the results.", "structure": {"cell": {"a": 4.953, "c": 6.998}, "sites": [["V", "1a", 0, 0, 0], ["Cr", "1c", 0.5, 0.5, 0], ["Ni", "1b", 0, 0, 0.5], ["Ni", "1d", 0.5, 0.5, 0.5], ["Ni", "2e", 0, 0.5, 0.5], ["Ni", "2f", 0, 0.5, 0], ["Ni", "8r", 0.2493, 0.2493, 0.2518]], "relaxed_in": "r²SCAN", "starting_structure": "a calculated one from the Alexandria database"}, "values": {"anisotropy_constant_MJ_per_m3": 0.57, "anisotropy_energy_meV_per_magnetic_atom": 0.1, "easy_axis": "c", "direction_is_clear_of_the_k_point_error": true, "anisotropy_field_T": 2.6, "magnetic_hardness_parameter": 1.52, "bound_on_the_energy_product_kJ_per_m3": 62, "spin_magnetisation_T": 0.56, "orbital_moments_μB": {"spins along c": {"V": -0.012, "Cr": -0.001, "Ni1": 0.074, "Ni2": 0.083, "Ni3": 0.039, "Ni4": 0.013, "Ni5": 0.031}, "spins along a": {"V": -0.006, "Cr": 0.002, "Ni1": 0.07, "Ni2": 0.078, "Ni3": 0.046, "Ni4": 0.012, "Ni5": 0.026}}}, "ground_state": {"method": "r²SCAN", "program": "dft", "energy_above_hull_meV_per_atom": 29, "magnetic_order": "ferrimagnetic", "kind_of_order_is_decided_in_this_method": false}, "notes_on_the_results": {"notes": ["In the calculated order, spins are parallel out to 2.48 Å, and opposed in all of the Ni1–V pairs at 3.50 Å and in all of the Cr–V pairs at 3.50 Å. That leaves out the Ni atoms with smaller moments. An element's sites are numbered as they come in the structure. The real crystal's pattern can be another.", "Spin–orbit coupling is added to the collinear state by second variation. In r²SCAN the spin moments within atomic spheres are V −0.91, Cr 2.42, Ni1 0.66, Ni2 0.79, Ni3 0.74, Ni4 0.30, Ni5 0.48 μB. The magnetic atoms are taken to be those of V, Cr, Ni1, Ni2 and Ni3.", "The easy axis is c. Spins at right angles to it, along a, cost 0.103 meV per magnetic atom more, so K = 0.57 MJ/m³, to within about 0.14 from the k-points and how they are summed.", "In meV per magnetic atom, the energy along a less that along c is made of +0.051 from spin–orbit coupling in second variation with smearing, +0.049 from removing the smearing and +0.002 from the dipolar fields between the atoms (without a sample's shape). Half the change in each element's spin–orbit energy is V +0.001, Cr −0.003, Ni +0.052. That splits what two elements cause together equally between them, and would add up to the first part if second order were exact. The shares leave out what removing the smearing adds, so they are at best a rough guide to which element causes the anisotropy.", "Orbital moments are means over a site's atoms, projected on orthogonalised (Löwdin) atomic orbitals, in second variation, and positive where parallel to the atom's spin.", "The dipolar part is summed over the spin density of the run without spin–orbit coupling. It leaves out each atom's field on itself, taking an atom to be all the points that lie nearest to it.", "In its projected form, r²SCAN sees the spin density only along the direction that is being tested, so a tilt of the spins away from that direction has no exchange field. Symmetry lets the spins cant when they lie along some of these directions. The projected form leaves out the energy of that canting, which can exceed the whole anisotropy, and reverse its sign.", "By the DFT code's own check, the state without spin–orbit coupling may be unstable. No lower one was sought, and it could have another anisotropy.", "The finest k-mesh has 5,832 points. The directions' energies are summed on it by tetrahedra, which have no smearing but converge more slowly with the k-mesh. The density, the spin and orbital moments and the elements' shares have a Gaussian smearing of 0.1 eV. The PAW data and the cutoff, of 528 eV, are the defaults of the DFT code.", "The remaining notes are on the crystal's structure and ground state.", "The magnetic order is undecided, since the lowest states are too close to rank with confidence."]}, "run_times": {"this_property": ["r²SCAN single point (16 atoms, 216 k-points, spin-polarised): 31 s on 8 vCPUs (Intel Xeon).", "NumPy and SciPy, dipolar sum over the spin density: 6 s on 8 vCPUs (Intel Xeon).", "r²SCAN single point with force-theorem magnetic anisotropy, continued from the converged state, 2 runs (16 atoms, 216 k-points, spin-polarised): 4.9 min (1,728-point k-mesh for the non-self-consistent bands) and 12 min (5,832-point k-mesh for the non-self-consistent bands) on 8 vCPUs (Intel Xeon).", "Together these used 2.4 vCPU-hours."]}}